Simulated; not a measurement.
{"formula": "In3VF6", "space_group": "Pnnm", "property": "relaxed structure and formation energy", "method": {"name": "r²SCAN+U (U = 1 eV on V)", "program": "dft", "known_error": "On oxides and halides with a U in our tests, it missed measured formation enthalpies by 0.03 eV per atom and volumes by 1% on average. Its competing phases and elements may have used any of our builds. Put on one zero, their energies agreed within 0.13 meV per atom in nine of ten, but about one magnetic run in fifty ended in another state."}, "notes": ["A learned potential took the relaxation's first steps, and DFT finished it. No distortion of lower symmetry was looked for, except any that an order of spins or orbitals brings, so the crystal may be unstable against one.", "The hull is built from a list of measured and predicted phases of these elements, in the same method. Most of those were relaxed by a learned potential and then loosely by DFT, which in a few left the potential's cell as it was.", "The energies of the metals with a U, and of O₂, F₂ and Cl₂, each have a shift that is fitted to measured formation enthalpies.", "In our tests on fluorides of Cr and Co, the method favoured the metal's higher valence by about 0.2 eV per metal atom, which bears on the energy above the hull.", "A label such as In1 counts that element's sites, in the structure's order.", "The formation energy is relative to tetragonal In, V's fitted energy and F₂'s fitted energy.", "Our list of phases has no other structure of this formula, so none was compared.", "In our tests on five chlorides and bromides, the gap in r²SCAN with a U was up to 1.5 eV too narrow. We have tested no fluoride, whose gap may be several eV too narrow.", "r²SCAN+U can choose the wrong magnetic order, or give one to a crystal that really has none."], "caution": "Some of these results are doubtful; see the notes after them.", "structure": {"cell": {"a": 7.612, "b": 8.654, "c": 5.552}, "sites": [["In", "2a", 0, 0, 0], ["In", "4g", 0.4181, 0.2738, 0], ["V", "2c", 0, 0.5, 0], ["F", "4g", 0.1205, 0.2953, 0], ["F", "8h", 0.1572, 0.5733, 0.2461]], "relaxed_in": "r²SCAN+U (U = 1 eV on V)", "before_relaxation": {"source": "a calculated one from the Alexandria database", "space_group": "P2_1/c", "cell": {"a": 5.747, "b": 7.672, "c": 10.512, "beta": 122.89}, "sites": [["In", "2a", 0, 0, 0], ["In", "4e", 0.2641, 0.0838, 0.7664], ["V", "2d", 0.5, 0, 0.5], ["F", "4e", 0.1956, 0.6692, 0.9248], ["F", "4e", 0.3005, 0.1577, 0.5572], ["F", "4e", 0.3072, 0.1091, 0.2916]]}}, "values": {"formation_energy_eV_per_atom": -2.377, "energy_above_hull_meV_per_atom": 34, "band_gap_eV": 1.3, "gap_is_direct": true, "least_direct_gap_eV": 1.3, "density_g_per_cm3": 4.63, "volume_Å3_per_atom": 18.29, "magnetic_order": "ferromagnetic", "kind_of_order_is_decided_in_this_method": false, "net_moment_μB_per_formula_unit": 2.0, "dimensions_of_bonding": 3, "is_polar": false, "nearest_neighbours_Å": {"V–F": 1.92, "In–F": 2.27}, "neighbours": {"In1": "6 F (2 at 2.72 and 4 at 3.03 Å) and 4 In at 3.45 Å", "In2": "3 F (1 at 2.27 and 2 at 2.31 Å) and 2 In at 3.45 Å [InF₃, with angles of 75 and 79°]", "V": "6 F (4 at 1.92 and 2 at 1.99 Å) [VF₆ octahedron]", "F1": "1 V at 1.99 Å and 2 In at 2.27 and 2.72 Å", "F2": "1 V at 1.92 Å and 2 In at 2.31 and 3.03 Å"}, "shortest_distances_of_other_pairs_Å": {"In–V": 3.7}, "lowest_mixture_of_other_formulas": [{"formula": "InVF4", "space_group": "C2/c", "share_of_atoms": 0.6, "formation_energy_eV_per_atom": -2.761, "structure_is_from": "Alexandria"}, {"formula": "InF2", "space_group": "C2/c", "share_of_atoms": 0.3, "formation_energy_eV_per_atom": -2.512, "structure_is_from": "Alexandria"}, {"formula": "In", "share_of_atoms": 0.1}], "energy_above_that_mixture_meV_per_atom": 34}, "notes_on_the_results": {"notes": ["The lowest orders that were compared lie within 1 meV per magnetic atom of each other, so in this method the crystal would order only below about 10 K, if at all, unless other pairs of spins couple more strongly.", "The crystal's relaxation began in space group P2_1/c with 20 atoms in the primitive cell, and ended within 0.03 Å of the higher symmetry of space group Pnnm.", "Through its 6 F, In1 shares faces with 2 In, and corners with 6 V. Through its 3 F, In2 shares a face with 1 In, and corners with 3 V. Through its 6 F, V shares corners with 12 In.", "The relaxed crystal is itself among the listed phases, one from Alexandria.", "The magnetic order is undecided, since the lowest states are too close to rank with confidence.", "Occupations of the d shells' natural orbitals, out of 1 for each spin, with U = 1 eV on V: V, majority 0.99 × 2, 0.23, 0.18, 0.12 and minority 0.19, 0.17, 0.09, 0.07, 0.06.", "The electrons with a U may settle in several states, and this is the lowest that a search found in this cell.", "The band gap is direct, at Γ. Both edges of the gap belong to the majority spin. The conduction bands are as low at the zone-boundary point k = (0, 0.5, 0), to within 0.01 eV. Here k is in the reciprocal axes of the conventional cell."]}, "run_times": {"relaxation_and_ground_state": ["The learned potential PET-OMat, first guess at the structure, which DFT may not use (20 atoms): 10 s on 4 vCPUs (AMD EPYC).", "r²SCAN+U single point, 6 runs (20 atoms): from 11 s (24 k-points, light settings) to 66 s (24 k-points, spin-polarised) on 4 vCPUs (AMD EPYC), summing to 3.0 min.", "r²SCAN+U single point, 4 runs (spin-polarised, light settings): from 12 s (20 atoms, 24 k-points) to 21 s (40 atoms, 18 k-points) on 16 vCPUs (AMD EPYC), summing to 57 s.", "r²SCAN+U search for the lowest filling of the orbitals, 2 runs (20 atoms, 8 k-points, spin-polarised, light settings): 29 s to 2.4 min each on 4 vCPUs (AMD EPYC).", "r²SCAN+U relaxation, 5 runs (spin-polarised): from 31 s (20 atoms, 112 k-points, 2 steps) to 73 s (40 atoms, 18 k-points, 7 steps) on 16 vCPUs (AMD EPYC), summing to 3.8 min.", "r²SCAN+U single point with band energies, 2 runs (20 atoms, 112 k-points, spin-polarised): 21 s (bands at 20 k-points) and 38 s (bands at 71 k-points) on 16 vCPUs (AMD EPYC).", "Together these used 1.9 vCPU-hours."]}}